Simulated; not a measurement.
{"formula": "MgCu5In7", "space_group": "Imm2", "property": "relaxed structure and formation energy", "method": {"name": "r²SCAN", "program": "dft", "known_error": "On alloys and other crystals with few anions or none in our tests, it missed measured formation enthalpies by 0.05 eV per atom and volumes by 1.5% on average. Its competing phases and elements may have used any of our builds. Put on one zero, their energies agreed within 0.13 meV per atom in nine of ten, but about one magnetic run in fifty ended in another state."}, "notes": ["The hull is built from a list of measured and predicted phases of these elements, in the same method. Most of those were relaxed by a learned potential and then loosely by DFT, which in a few left the potential's cell as it was.", "In our tests the cohesive energies of 22 transition metals missed by 0.4 eV per atom on average, and a compound carries its elements' errors in proportion.", "The states at the Fermi level are averaged over about 0.1 eV.", "A label such as Cu1 counts that element's sites, in the structure's order.", "The formation energy is relative to hcp Mg, fcc Cu and tetragonal In.", "Our list of phases has no other structure of this formula, so none was compared."], "caution": "Some of these results are doubtful; see the notes after them.", "structure": {"cell": {"a": 5.537, "b": 9.036, "c": 9.74}, "sites": [["Mg", "2a", 0, 0, 0], ["Cu", "2b", 0, 0.5, 0.333], ["Cu", "8e", 0.2388, 0.2357, 0.8489], ["In", "2a", 0, 0, 0.4118], ["In", "2a", 0, 0, 0.7126], ["In", "2b", 0, 0.5, 0.8376], ["In", "4d", 0, 0.3272, 0.5782], ["In", "4d", 0, 0.3158, 0.1097]], "relaxed_in": "r²SCAN", "before_relaxation": {"source": "a guess, made by putting other elements into a known structure and scaling its cell", "space_group": "Imm2", "cell": {"a": 5.45, "b": 9.428, "c": 9.274}, "sites": [["Mg", "2a", 0, 0, 0], ["Cu", "2b", 0, 0.5, 0.2749], ["Cu", "8e", 0.2491, 0.2542, 0.7512], ["In", "2a", 0, 0, 0.3561], ["In", "2a", 0, 0, 0.6606], ["In", "2b", 0, 0.5, 0.7328], ["In", "4d", 0, 0.3006, 0.4959], ["In", "4d", 0, 0.3455, 0.0108]]}}, "values": {"formation_energy_eV_per_atom": 0.007, "energy_above_hull_meV_per_atom": 102, "cohesive_energy_eV_per_atom": 2.91, "band_gap_eV": 0.0, "states_at_fermi_level_per_eV_per_atom": 0.28, "unenhanced_sommerfeld_coefficient_mJ_per_K2_per_mol_of_atoms": 0.66, "density_g_per_cm3": 7.81, "volume_Å3_per_atom": 18.74, "magnetic_order": "none", "dimensions_of_bonding": 3, "is_polar": true, "nearest_neighbours_Å": {"Cu–Cu": 2.58, "Cu–In": 2.72, "Mg–In": 2.8}, "neighbours": {"Mg": "7 In (1 at 2.80, 2 at 3.05 and 4 at 3.27 Å) and 6 Cu (4 at 2.91 and 2 at 3.21 Å)", "Cu1": "4 Cu at 2.58 Å, 6 In (2 at 2.74, 2 at 2.85 and 2 at 3.01 Å) and 2 Mg at 3.21 Å [icosahedron]", "Cu2": "3 Cu (1 at 2.58, 1 at 2.64 and 1 at 2.89 Å), 7 In at 2.72 to 3.06 Å and 1 Mg at 2.91 Å", "In1": "4 Cu at 2.86 Å and 5 In (2 at 2.86, 1 at 2.93 and 2 at 3.37 Å)", "In2": "1 Mg at 2.80 Å, 6 Cu (4 at 2.84 and 2 at 3.01 Å) and 7 In (1 at 2.93, 2 at 3.23 and 4 at 3.38 Å)", "In3": "4 Cu at 2.73 Å and 6 In (2 at 2.86, 2 at 2.97 and 2 at 3.13 Å)", "In4": "5 Cu (2 at 2.72, 1 at 2.85 and 2 at 3.06 Å), 6 In at 2.97 to 3.37 Å and 2 Mg at 3.27 Å", "In5": "5 Cu (1 at 2.74, 2 at 2.78 and 2 at 2.95 Å), 1 Mg at 3.05 Å and 6 In at 3.07 to 3.38 Å"}, "lowest_mixture_of_other_formulas": [{"formula": "CuIn2", "space_group": "Fm-3m", "share_of_atoms": 0.6, "formation_energy_eV_per_atom": -0.078, "structure_is_by_analogy": true}, {"formula": "MgCu2In2", "space_group": "P-3m1", "share_of_atoms": 0.308, "formation_energy_eV_per_atom": -0.12, "structure_is_by_analogy": true}, {"formula": "MgCu4In", "space_group": "F-43m", "share_of_atoms": 0.092, "formation_energy_eV_per_atom": -0.121, "structure_is_from": "the Materials Project"}], "energy_above_that_mixture_meV_per_atom": 102}, "notes_on_the_results": {"notes": ["DFT reaches this structure both by itself and after a learned potential has taken the relaxation's first steps. No distortion of lower symmetry was looked for, except any that an order of spins or orbitals brings, so the crystal may be unstable against one.", "The crystal's relaxation moved far from the starting structure.", "No lower state came from starting with parallel spins."]}, "run_times": {"relaxation_and_ground_state": ["The learned potential PET-MAD, first guess at the structure, which DFT may not use (13 atoms): 17 s on 4 vCPUs (AMD EPYC).", "r²SCAN single point, 5 runs (13 atoms): from 15 s (144 k-points, light settings) to 26 s (144 k-points, spin-polarised, light settings) on 4 vCPUs (AMD EPYC), summing to 1.7 min.", "r²SCAN single point (13 atoms, 360 k-points): 24 s on 16 vCPUs (Intel Xeon).", "r²SCAN relaxation, 2 runs (13 atoms): 19 s (192 k-points, 6 steps) and 20 s (75 k-points, 7 steps) on 16 vCPUs (Intel Xeon).", "r²SCAN single point with band energies (13 atoms, 180 k-points, bands at 182 k-points): 20 s on 16 vCPUs (AMD EPYC).", "Together these used 30 vCPU-minutes."]}}